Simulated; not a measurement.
{"formula": "Mg4Pd2In5", "space_group": "P2/m", "property": "optical response and colour of a metal", "method": {"name": "r²SCAN", "program": "dft", "known_error": "In our tests on 21 metals, its reflectance near 633 nm missed the measured one by 4 percentage points in the median, but by 19 to 28 in copper, TiN and AuAl₂, and in an earlier test by 38 in VN."}, "notes": ["The spectrum is that of independent particles, without local fields or spin–orbit coupling. The free electrons' damping isn't calculated, but taken as 0.1 eV. The transitions between bands are smeared by 0.1 eV, and their lifetimes, which would smooth peaks and dips, are left out.", "A reflectance is a flat surface's at normal incidence, and the colour is that of its mirror reflection in daylight. They and ε are means over polarisations. The film is free-standing and has that mean ε, and the sunlight is AM1.5G. The sphere is far smaller than the wavelength, and a value for a range is a mean over photon energy.", "The lowest plasmon is taken as the first energy at which ε₁ rises through zero with an ε₂ under 2, or under 5 if that zero is sharp. The strongest peak of energy loss can lie far higher. Over 8 eV ε₁ often grazes zero, so the plasmon can be many eV wide, and another zero could have counted. Its energy hasn't been tested against measurement."], "values": {"unscreened_plasma_energy_of_free_electrons_eV": 5.97, "least_unscreened_plasma_energy_over_polarisations_eV": 5.0, "polarisation_of_plasmon_and_onset": "in the direction in which the crystal conducts best", "lowest_plasmon_eV": 10.92, "interband_onset_eV": null, "reflectance_percent": {"450 nm": 79, "550 nm": 82, "633 nm": 83, "650 nm": 83}, "permittivity_at_633_nm": {"ε1": -28, "ε2": 19}, "interband_ε2": {"0.5 eV": 138, "0.75 eV": 91, "1 eV": 67, "1.25 eV": 41, "1.5 eV": 32, "2 eV": 18, "3 eV": 7.2, "5 eV": 2.6}, "plasmonic_quality_−ε1/ε2_at_633_nm": 1.5, "colour_CIELAB": {"L*": 93, "a*": 0, "b*": 2, "C*": 2}, "sunlight_absorbed_by_an_opaque_piece_percent": 18, "daylight_through_a_10_nm_film_percent": 19, "width_of_hyperbolic_range_eV": 0.0, "absorption_of_a_small_sphere_in_water_um2_per_um3": {"400 to 700 nm": 9.8, "700 to 1350 nm": 1.9}, "mean_interband_ε2_from_800_to_2500_nm": 68}, "structure": {"cell": {"a": 7.602, "b": 3.189, "c": 9.513, "beta": 92.68}, "sites": [["Mg", "2m", 0.2983, 0, 0.5653], ["Mg", "2m", 0.301, 0, 0.1444], ["Pd", "2n", 0.4163, 0.5, 0.358], ["In", "1b", 0, 0.5, 0], ["In", "2n", 0.041, 0.5, 0.3348], ["In", "2n", 0.3501, 0.5, 0.8575]], "relaxed_in": "r²SCAN", "starting_structure": "a calculated one from the Alexandria database"}, "ground_state": {"method": "r²SCAN", "program": "dft", "energy_above_hull_meV_per_atom": 15, "magnetic_order": "none"}, "notes_on_the_results": {"notes": ["The free electrons' plasma energy is 5.97 eV (6.8 along b, 6.0 perpendicular to the bc plane and 5.0 along c). The plasmon is given for light polarised in the direction in which the crystal conducts best. With the transitions between bands, the lowest plasmon lies at 10.92 eV, where that polarisation's ε₁ rises through zero and ε₂, with the free electrons' part, is 0.76.", "For light polarised in the direction in which the crystal conducts best, the ε₂ of the transitions between bands is already over 1 at 0.3 eV, the lowest energy that is looked at, so no onset is given. A clear window, in which it stays under 1 just above the plasmon, is looked for only where the plasmon lies under 5 eV.", "At 633 nm, depending on the polarisation, the reflectance runs from 79 to 87%, a contrast of 8 points.", "The absorption of a small sphere of it in water has no strong, clear peak between 0.5 and 5 eV, but rises to 178 μm² per μm³ by 5 eV. The sphere's plasmon needs ε₁ near −3.5 and a small ε₂."]}, "run_times": {"this_property": ["r²SCAN single point with independent-particle optics (11 atoms, 252 k-points, 63-point k-mesh for the optics, 149 bands, k·p interpolation between the k-points): 39 s on 16 vCPUs (AMD EPYC)."]}}